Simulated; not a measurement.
{"formula": "Li2PbTa2O7", "space_group": "I4/mmm", "property": "orbital make-up of the electronic states", "method": {"name": "r²SCAN, with Löwdin's projections of the states", "program": "our DFT code", "known_error": "In our tests on 61 crystals, our DFT code and VASP agreed within 0.05 eV on a centre and 1 point on a share nine times in ten, but another choice of orbitals often changes a share by 10 to 60% of itself, and typically moves a centre by 0.1 eV, or by 0.3 for an early metal's d and 0.7 for a metal's p."}, "notes": ["Our DFT code projects the states on free atoms' orbitals, made orthogonal by Löwdin's method, and our own script averages over energy, so counts and shares are approximate.", "A shell's centre is the mean energy of the middle 80% of its filled states, over all its element's atoms, and its marks are the means around their 10% and 90% points. Its count includes its share of the bonds, so a formally empty shell has one too.", "What a shell has below the lowest energy that is counted, as in the 2s bands of N, O and F, is left out, so its count can be short.", "Energies are from the valence-band top, and states are counted down to −12 eV, or −17 for Pb 6s. A shell may have gaps between its marks, so its centre is a mean and needn't be a level. Weight in a distant band can pull a mark far out, and the centre too.", "The shares of the highest filled and the lowest empty state are means over any states that are degenerate with them. Those within 0.3 eV can differ, since a flatter band nearby can outweigh that state.", "The rest of the states lies in shells that aren't named, such as most elements' outer s, or in no orbital, as between the atoms. Most metals' empty p shells aren't projected on, so their neighbours' counts and shares take in part of that weight.", "These states are calculated without spin–orbit coupling, which would split Pb 6p and Ta 5d.", "The remaining notes are on the crystal's structure and ground state.", "The gap in r²SCAN is typically 20 to 30% too narrow, by our tests."], "values": {"filled_shells": {"Pb 6s": {"electrons_per_atom": 1.9, "centre_eV": -5.31, "lower_mark_eV": -7.2, "upper_mark_eV": -0.7}, "Pb 6p": {"electrons_per_atom": 0.8, "centre_eV": -3.3, "lower_mark_eV": -5.0, "upper_mark_eV": -1.3}, "Ta 5d": {"electrons_per_atom": 2.3, "centre_eV": -3.95, "lower_mark_eV": -5.8, "upper_mark_eV": -2.2}, "O 2p": {"electrons_per_atom": 5.0, "centre_eV": -2.41, "lower_mark_eV": -4.8, "upper_mark_eV": -0.7}}, "shares_within_0.3_eV_of_the_valence_band_top_percent": {"O 2p": 91, "Pb 6s": 7, "Ta 5d": 1, "Pb 6p": 1, "the rest": 1}, "shares_within_0.3_eV_of_the_conduction_band_bottom_percent": {"Ta 5d": 96, "O 2p": 3, "the rest": 1}, "shares_of_the_highest_filled_state_percent": {"O 2p": 82, "Pb 6s": 16, "Ta 5d": 1, "the rest": 1}, "shares_of_the_lowest_empty_state_percent": {"Ta 5d": 100}}, "structure": {"cell": {"a": 3.962, "c": 18.166}, "sites": [["Li", "4d", 0, 0.5, 0.25], ["Pb", "2a", 0, 0, 0], ["Ta", "4e", 0, 0, 0.3831], ["O", "2b", 0, 0, 0.5], ["O", "4e", 0, 0, 0.2804], ["O", "8g", 0, 0.5, 0.1079]], "relaxed_in": "r²SCAN", "starting_structure": "a calculated one, made by putting other elements into a structure from the Materials Project or the Crystallography Open Database and relaxing it with the learned potential PET-OMat"}, "ground_state": {"method": "r²SCAN", "program": "our DFT code", "energy_above_hull_meV_per_atom": 25, "magnetic_order": "none"}, "run_times": {"this_property": ["Our DFT code, r²SCAN single point with density of states (12 atoms, 7×7×7 k-mesh, 14×14×14 k-mesh for the density of states): 10 s on 16 vCPUs (Intel Xeon)."]}}